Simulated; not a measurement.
{"formula": "AgIrSbO6", "space_group": "P-31c", "property": "surface energy and work function", "of": {"face": "(1 0 -1 2)", "termination": "2 O, with 2 O at 0.25 Å and IrSb at 0.62 Å beneath it as cut"}, "method": {"name": "r²SCAN on a slab", "program": "dft", "known_error": "In our r²SCAN tests on four faces of Fe and Ni, work functions were 0.25 to 1.0 eV too low, and Fe's mean surface energy matched measurement; other magnets' are untested."}, "notes": ["The slab was started in the crystal's magnetic order, and no other was tried at the face.", "The surface stress is rough: in our test on one face of a metal, it went from 0.8 to 1.9 N/m with the mesh and the thickness.", "The moments are sizes, for each element's outermost atoms, however deep those lie. Each is within a sphere whose radius is about 0.4 of its atom's shortest bond, so a change in that bond at the face changes the value by that alone.", "The cut breaks 5.8 Ag–O (2.34 to 2.37 Å), 2.9 Ir–O (1.95 Å) and 2.9 Sb–O (2.00 Å) bonds per nm², for the two new faces together.", "The slab is bare and stoichiometric. A learned potential (PET-OMat) chose its cut and starting positions, from which r²SCAN relaxed it, with its middle held. A reconstruction may have been missed, and no other thickness was tried.", "The values leave out spin–orbit coupling.", "The remaining notes are on the crystal's structure and ground state.", "A non-collinear magnetic order, of which none was calculated, may be lower.", "Without a U, r²SCAN can turn an insulating oxide or halide with moments into a metal.", "The magnetic orders were compared without spin–orbit coupling, which is strong on Ir, and can change which is lowest.", "r²SCAN can give a metal moments that are too large, or that the real one lacks, and can choose the wrong order."], "caution": "Some of these results are doubtful; see the notes after them.", "structure": {"cell": {"a": 5.246, "c": 9.572}, "sites": [["Ag", "2b", 0, 0, 0], ["Ir", "2c", "1/3", "2/3", 0.25], ["Sb", "2d", "2/3", "1/3", 0.25], ["O", "12i", 0.0092, 0.3754, 0.1381]], "relaxed_in": "r²SCAN", "starting_structure": "a calculated one from the Alexandria database", "slab": {"atoms": 72, "thickness_A": 13.2, "surface_cell": {"a": 5.25, "b": 13.19, "gamma": 89.8}}}, "values": {"surface_energy_J_per_m2": 0.75, "work_function_eV": 6.66, "tensile_surface_stress_averaged_over_directions_N_per_m": 0.0, "outer_atoms_move_out_from_slab_middle_A": {"O": -0.06}, "moment_within_spheres_of_topmost_atoms_μB": {"Ir": 0.24}, "their_moment_within_spheres_in_the_crystal_μB": {"Ir": 0.83}}, "ground_state": {"method": "r²SCAN", "program": "dft", "energy_above_hull_meV_per_atom": 74, "magnetic_order": "antiferromagnetic"}, "notes_on_the_results": {"notes": ["Relaxing moves O atoms by up to 1.2 Å, so the values are of a face that has rearranged, and may no longer end as it was cut.", "The remaining notes are on the crystal's structure and ground state.", "In its magnetic order, a distortion strains the crystal by up to 0.3% and shifts atoms by up to 0.02 Å, which is averaged out in the structure that is given."]}, "run_times": {"this_property": ["The learned potential PET-OMat, first guess at the structure, which DFT may not use (36 atoms): 12 s on 4 vCPUs (AMD EPYC).", "The learned potential PET-OMat, screening and relaxations of candidate slabs, 4 runs: from 99 s (at most 96 atoms, 1 face) to 6.8 min (at most 144 atoms, 5 faces) on 16 vCPUs (Intel Xeon), summing to 13 min.", "r²SCAN relaxation in a fixed cell, 5 runs (72 atoms, spin-polarised, cell with vacuum): from 5.1 min (28 k-points, 5 steps) to 9.3 min (28 k-points, 7 steps) on 16 vCPUs (Intel Xeon), summing to 37 min.", "r²SCAN single point, 8 runs (spin-polarised): from 89 s (36 atoms, 550 k-points) to 14 min (72 atoms, 66 k-points, cell with vacuum) on 16 vCPUs, summing to 65 min.", "Together these used 31 vCPU-hours.", "These runs were for 5 cuts of its faces together."]}}